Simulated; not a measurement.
{"formula": "YNi4Cu8", "space_group": "I4/mmm", "property": "optical response and colour of a metal", "method": {"name": "r²SCAN", "program": "dft", "known_error": "In our tests on 21 metals, its reflectance near 633 nm missed the measured one by 4 percentage points in the median, but by 19 to 28 in copper, TiN and AuAl₂, and in an earlier test by 38 in VN."}, "notes": ["The spectrum is that of independent particles, without local fields or spin–orbit coupling. The free electrons' damping isn't calculated, but taken as 0.1 eV. The transitions between bands are smeared by 0.1 eV, and their lifetimes, which would smooth peaks and dips, are left out.", "A reflectance is a flat surface's at normal incidence, and the colour is that of its mirror reflection in daylight. They and ε are means over polarisations. The film is free-standing and has that mean ε, and the sunlight is AM1.5G. The sphere is far smaller than the wavelength, and a value for a range is a mean over photon energy.", "r²SCAN puts the filled d bands of Cu too high, so any transitions from them begin too low, in a true metal by some tenths of an eV.", "The lowest plasmon is taken as the first energy at which ε₁ rises through zero with an ε₂ under 2, or under 5 if that zero is sharp."], "structure": {"cell": {"a": 8.255, "c": 4.751}, "sites": [["Y", "2a", 0, 0, 0], ["Ni", "8f", 0.25, 0.25, 0.25], ["Cu", "8i", 0.3521, 0, 0], ["Cu", "8j", 0.2759, 0.5, 0]], "relaxed_in": "r²SCAN", "starting_structure": "a calculated one from the Alexandria database"}, "values": {"unscreened_plasma_energy_of_free_electrons_eV": 3.96, "polarisation_of_plasmon_and_onset": "none, as they are those of the mean ε", "lowest_plasmon_eV": null, "interband_onset_eV": null, "reflectance_percent": {"450 nm": 58, "550 nm": 59, "633 nm": 58, "650 nm": 59}, "permittivity_at_633_nm": {"ε1": -4.7, "ε2": 20}, "interband_ε2": {"0.5 eV": 115, "0.75 eV": 60, "1 eV": 32, "1.25 eV": 26, "1.5 eV": 23, "2 eV": 19, "3 eV": 13, "5 eV": 6.2}, "plasmonic_quality_−ε1/ε2_at_633_nm": 0.24, "colour_CIELAB": {"L*": 81, "a*": 0, "b*": 1, "C*": 1}, "sunlight_absorbed_by_an_opaque_piece_percent": 35, "daylight_through_a_10_nm_film_percent": 24, "width_of_hyperbolic_range_eV": 0.0, "absorption_of_a_small_sphere_in_water_um2_per_um3": {"400 to 700 nm": 16, "700 to 1350 nm": 5.1}, "mean_interband_ε2_from_800_to_2500_nm": 46}, "ground_state": {"method": "r²SCAN", "program": "dft", "energy_above_hull_meV_per_atom": 35, "magnetic_order": "none"}, "notes_on_the_results": {"notes": ["The mean ε₁ first rises through zero at 8.40 eV, but with an ε₂ of 2.3 that is too damped to count as a plasmon. With such a loss a zero counts only if its width is under a fifth of its energy, and this one's width is 5.73 eV. The mean ε has no plasmon up to 24 eV.", "The mean ε₂ of the transitions between bands is already over 1 at 0.3 eV, the lowest energy that is looked at, so no onset is given.", "The absorption of a small sphere of it in water has no strong, clear peak between 0.5 and 5 eV, but rises to 83 μm² per μm³ by 5 eV. The sphere's plasmon needs ε₁ near −3.5 and a small ε₂."]}, "run_times": {"this_property": ["r²SCAN single point with independent-particle optics (13 atoms, 360 k-points, 197 bands, k·p interpolation between the k-points): 2.2 min on 4 vCPUs (AMD EPYC)."]}}